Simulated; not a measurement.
{"formula": "Cu2ZnSiTe3S", "space_group": "Cm", "property": "relaxed structure and formation energy", "method": {"name": "r²SCAN", "program": "dft", "known_error": "On compounds other than oxides and halides in our tests, it missed measured formation enthalpies by 0.06 eV per atom and volumes by 1.6% on average. Its competing phases and elements may have used one too. Put on one zero, their energies agreed within 0.13 meV per atom in nine of ten, but about one magnetic run in fifty ended in another state."}, "notes": ["A learned potential took the relaxation's first steps, and DFT finished it. No distortion of lower symmetry was looked for, except any that an order of spins or orbitals brings, so the crystal may be unstable against one.", "The values with spin–orbit coupling rest on a further run, with no atom moved. All the others leave it out.", "The hull is built from a list of measured and predicted phases of these elements, in the same method. Most of those were relaxed by a learned potential and then loosely by DFT, which in a few left the potential's cell as it was.", "In our tests the cohesive energies of 22 transition metals missed by 0.4 eV per atom on average, and a compound carries its elements' errors in proportion.", "A label such as Te1 counts that element's sites, in the structure's order.", "The formation energy is relative to fcc Cu, hcp Zn, diamond Si, trigonal Te and orthorhombic S₈.", "Our list of phases has no other structure of this formula, so none was compared.", "r²SCAN puts Cu's and Ag's filled d levels too high, so such a compound's gap is typically 0.6 to 1.1 eV too narrow, and can close."], "caution": "Some of these results are doubtful; see the notes after them.", "values": {"formation_energy_eV_per_atom": -0.307, "energy_above_hull_meV_per_atom": 48, "cohesive_energy_eV_per_atom": 3.27, "band_gap_eV": 0.56, "gap_is_direct": false, "least_direct_gap_eV": 0.71, "density_g_per_cm3": 5.46, "volume_Å3_per_atom": 24.17, "magnetic_order": "none", "formation_energy_with_spin_orbit_eV_per_atom": -0.3, "band_gap_with_spin_orbit_eV": 0.5, "least_direct_gap_with_spin_orbit_eV": 0.65, "dimensions_of_bonding": 3, "is_polar": true, "nearest_neighbours_Å": {"Si–S": 2.2, "Cu–S": 2.28, "Zn–S": 2.42, "Si–Te": 2.54}, "neighbours": {"Cu": "1 S at 2.28 Å and 3 Te (2 at 2.56 and 1 at 2.58 Å) [CuSTe₃ tetrahedron, angles 100 to 116°]", "Zn": "1 S at 2.42 Å and 3 Te (2 at 2.64 and 1 at 2.70 Å) [ZnSTe₃ tetrahedron, angles 106 to 114°]", "Si": "1 S at 2.20 Å and 3 Te (2 at 2.54 and 1 at 2.56 Å) [SiSTe₃ tetrahedron, angles 104 to 114°]", "Te1": "1 Si at 2.56 Å, 2 Cu at 2.58 Å and 1 Zn at 2.70 Å", "Te2": "1 Si at 2.54 Å, 2 Cu at 2.56 Å and 1 Zn at 2.64 Å", "S": "1 Si at 2.20 Å, 2 Cu at 2.28 Å and 1 Zn at 2.42 Å"}, "shortest_distances_of_other_pairs_Å": {"Cu–Cu": 3.68, "Cu–Si": 3.71, "Zn–Si": 3.78, "Cu–Zn": 3.79}, "lowest_mixture_of_other_formulas": [{"formula": "Cu3SiTe4", "space_group": "I-42m", "share_of_atoms": 0.522, "formation_energy_eV_per_atom": -0.135, "structure_is_from": "Alexandria"}, {"formula": "ZnTe", "space_group": "F-43m", "share_of_atoms": 0.228, "formation_energy_eV_per_atom": -0.568, "structure_is_from": "the Materials Project"}, {"formula": "SiS2", "space_group": "Ibam", "share_of_atoms": 0.122, "formation_energy_eV_per_atom": -0.759, "structure_is_from": "the Materials Project"}, {"formula": "Cu2ZnSiS4", "space_group": "Pc", "share_of_atoms": 0.087, "formation_energy_eV_per_atom": -0.68, "structure_is_from": "the Materials Project"}, {"formula": "Cu4Si", "space_group": "P2_13", "share_of_atoms": 0.041, "formation_energy_eV_per_atom": -0.081, "structure_is_from": "our own calculations"}], "energy_above_that_mixture_meV_per_atom": 48}, "structure": {"cell": {"a": 8.15, "b": 8.236, "c": 7.008, "beta": 124.71}, "sites": [["Cu", "4b", 0, 0.2234, 0], ["Zn", "2a", 0.4683, 0, 0.4627], ["Si", "2a", 0.0046, 0, 0.4626], ["Te", "2a", 0.6222, 0, 0.2084], ["Te", "4b", 0.12, 0.2422, 0.7334], ["S", "2a", 0.1074, 0, 0.2331]], "relaxed_in": "r²SCAN", "before_relaxation": {"source": "a calculated one from the Open Quantum Materials Database", "space_group": "Cm", "cell": {"a": 8.213, "b": 8.308, "c": 7.056, "beta": 124.74}, "sites": [["Cu", "4b", 0, 0.2231, 0], ["Zn", "2a", 0.4675, 0, 0.4612], ["Si", "2a", 0.0042, 0, 0.4632], ["Te", "2a", 0.6212, 0, 0.2062], ["Te", "4b", 0.1201, 0.2425, 0.734], ["S", "2a", 0.1063, 0, 0.2324]]}}, "notes_on_the_results": {"notes": ["With a gap as narrow as this crystal's, r²SCAN can put the wrong valley lowest, as it does in Ge.", "Through its 3 Te and 1 S, Cu shares corners with 4 Cu (Cu–S/Te–Cu 106 to 124°), 4 Zn and 4 Si. Through its 3 Te and 1 S, Zn shares corners with 8 Cu and 4 Si. Through its 3 Te and 1 S, Si shares corners with 8 Cu and 4 Zn.", "No moments survive from a start with parallel spins.", "The band gap is indirect, from Γ to the zone-boundary point k = (1, 0, −0.5). The least direct gap lies at Γ. Here k is in the reciprocal axes of the conventional cell."]}, "run_times": {"relaxation_and_ground_state": ["The learned potential PET-MAD, first guess at the structure, which DFT may not use (8 atoms): 16 s on 4 vCPUs (AMD EPYC).", "r²SCAN single point, 4 runs (8 atoms): from 12 s (75 k-points) to 25 s (256 k-points) on 4 vCPUs (AMD EPYC), summing to 77 s.", "r²SCAN relaxation (8 atoms, 100 k-points, 5 steps): 13 s on 16 vCPUs (Intel Xeon).", "r²SCAN single point with band energies (8 atoms, 128 k-points, bands at 172 k-points): 16 s on 16 vCPUs (AMD EPYC).", "r²SCAN single point with band energies (8 atoms, 128 k-points, bands at 10 k-points): 15 s on 4 vCPUs (AMD EPYC).", "r²SCAN+SOC single point with band energies (8 atoms, 75 k-points, bands at 9 k-points): 16 s on 16 vCPUs (AMD EPYC).", "Together these used 19 vCPU-minutes."]}}